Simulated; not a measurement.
{"formula": "EuS", "space_group": "Fm-3m", "property": "Mössbauer parameters", "of": {"nucleus": "151Eu"}, "method": {"name": "r²SCAN+rVV10", "program": "dft", "known_error": "In our tests its isomer shifts missed 26 measured ones by 1.3 mm/s on average, of a range of 14."}, "notes": ["The parameters are for atoms at rest. Velocities are for the γ ray of 21.54 keV.", "The isomer shift is against EuF₃, from the density at the nucleus by a straight line that is fitted to the measured shifts of 26 sites. It spreads the shifts of Eu(II) about half as widely again as they are measured. For Eu(III) it has held only in oxides and a fluoride. Beside Cl and Br, r²SCAN left that ion partly divalent, and its shift 4 mm/s too low.", "In a metal, Eu that is really trivalent or of intermediate valence can come out too nearly divalent, with a shift that is several mm/s too low.", "The remaining notes are on the crystal's structure and ground state.", "r²SCAN can make the volume of a compound of divalent Eu 5% too small."], "caution": "The crystal's structure or ground state is in some doubt; see the notes after the results.", "structure": {"cell": {"a": 5.835}, "sites": [["Eu", "4a", 0, 0, 0], ["S", "4b", 0.5, 0.5, 0.5]], "relaxed_in": "r²SCAN+rVV10", "starting_structure": "a measured one from the Crystallography Open Database"}, "values": {"sites": {"Eu": {"isomer_shift_mm_per_s": -10.3, "quadrupole_coupling_mm_per_s": 0}}}, "measured": ["The measured isomer shift of its Eu atoms is −11.496 mm/s, against EuF₃, at room temperature (quoted by Huyan et al., arXiv:2306.16517, 2023)."], "ground_state": {"method": "r²SCAN+rVV10", "program": "dft", "energy_above_hull_meV_per_atom": 0, "magnetic_order": "ferromagnetic"}, "notes_on_the_results": {"notes": ["No hyperfine field is given, since in our tests at Eu and Gd its contact part was 3 to 8 times the whole measured field.", "The remaining notes are on the crystal's structure and ground state.", "Its volume ends 7% smaller than in the measured structure from which it began, which is beyond the usual error.", "r²SCAN puts europium's filled 4f states too high, which often closes a gap, and then makes its magnetic order unreliable. In that functional the crystal's electrons nearly fill whole bands, so the real one may well be a semiconductor.", "r²SCAN+rVV10 can choose the wrong magnetic order in a metal."]}, "run_times": {"this_property": ["r²SCAN+rVV10 single point with electric field gradients (2 atoms, 27×27×27 k-mesh, spin-polarised): 15 s on 16 vCPUs (AMD EPYC).", "r²SCAN+rVV10 single point with electric field gradients (2 atoms, 20×20×20 k-mesh, spin-polarised): 26 s on 4 vCPUs (AMD EPYC).", "Together these used 5.7 vCPU-minutes."]}}